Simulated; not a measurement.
{"formula": "TlAg2F6", "space_group": "P2_1/c", "property": "Bader charges", "method": {"name": "r²SCAN, with Bader's analysis of the density", "program": "our DFT code", "known_error": "In our tests on over 100 crystals, our DFT code's and VASP's mean charges of an element differed by 0.01 e in the median, and by about 0.3 e at most, in perchlorates, where our DFT code's match a calculation with all the electrons."}, "notes": ["A Bader charge is not an oxidation state: in a salt it's usually smaller, and in an alloy it also counts how the atoms share the space.", "Our own script averages the atoms' charges, and gives any maximum of the density on a bond between two like atoms of a non-metal or metalloid to those atoms.", "Electrons between the atoms, as in an electride, count as an atom's unless the density has a maximum there.", "The values leave out spin–orbit coupling.", "The remaining notes are on the crystal's structure and ground state.", "Without a U, r²SCAN can turn an insulating oxide or halide with moments into a metal.", "r²SCAN can give a metal moments that are too large, or that the real one lacks, and can choose the wrong order."], "caution": "The crystal's structure or ground state is in some doubt; see the notes after the results.", "values": {"mean_charges_e": {"Tl": 1.91, "Ag": 1.08, "F": -0.68}, "mean_basin_volumes_Å3": {"Tl": 15.8, "Ag": 17.8, "F": 15.7}}, "structure": {"cell": {"a": 5.99, "b": 4.952, "c": 11.391, "beta": 119.31}, "sites": [["Tl", "2a", 0, 0, 0], ["Ag", "4e", 0.3157, 0.0414, 0.8181], ["F", "4e", 0.0094, 0.2566, 0.849], ["F", "4e", 0.2909, 0.7091, 0.4759], ["F", "4e", 0.3451, 0.1887, 0.1737]], "relaxed_in": "r²SCAN", "starting_structure": "a calculated one from the Alexandria database"}, "ground_state": {"method": "r²SCAN", "program": "our DFT code", "energy_above_hull_meV_per_atom": 64, "magnetic_order": "ferromagnetic", "kind_of_order_is_decided_in_this_method": false}, "notes_on_the_results": {"notes": ["The remaining notes are on the crystal's structure and ground state.", "The magnetic order is undecided, since the lowest states are too close to rank with confidence."]}, "run_times": {"this_property": ["Our DFT code, r²SCAN single point with Bader charges (18 atoms, 320 k-points, spin-polarised): 27 s on 16 vCPUs (AMD EPYC)."]}}